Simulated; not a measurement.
{"formula": "Sr3Sn4Sb", "space_group": "I4/mcm", "property": "Mössbauer parameters", "of": {"nucleus": "119Sn"}, "method": {"name": "r²SCAN", "program": "dft", "known_error": "In our tests its isomer shifts missed 27 measured ones by 0.12 mm/s on average, and its splittings were typically a quarter off, and too large for tin(II)."}, "notes": ["The parameters are for atoms at rest. Velocities are for the γ ray of 23.87 keV. The splitting has the sign of eQVzz, for the excited level's tabulated quadrupole moment Q of −132 mb (Stone, IAEA, INDC(NDS)-0833, 2021).", "The isomer shift is against CaSnO₃ or SnO₂, from the density at the nucleus by a straight line that is fitted to the measured shifts of 27 sites. How well it ranks similar crystals hasn't been tested.", "Spin–orbit coupling is left out, which can move the gradients at and beside Sn and Sb. In our tests it moved some heavy elements' by next to nothing, and Bi's in Bi₂Se₃ by over half.", "The remaining notes are on the crystal's structure and ground state.", "r²SCAN puts grey tin, the reference for Sn, about 0.1 eV per atom too far below white tin, the metal (against the real difference in Mehl et al., arXiv:2010.07168). So a metal's formation energy can be about 0.1 eV too high for each Sn atom, as our fit to measured intermetallics also finds, with a wide scatter. That changes its energy above the hull only where elemental Sn is a competing phase."], "values": {"sites": {"Sn": {"isomer_shift_mm_per_s": 2.28, "quadrupole_splitting_mm_per_s": -0.46, "Vzz_1e21_V_per_m2": 5.51, "asymmetry": 0.09, "Vzz_axis": "at 59° to its shortest bond (to Sn)"}}}, "structure": {"cell": {"a": 8.968, "c": 12.803}, "sites": [["Sr", "4a", 0, 0, 0.25], ["Sr", "8h", 0.1666, 0.6666, 0], ["Sn", "16l", 0.1435, 0.6435, 0.3072], ["Sb", "4c", 0, 0, 0]], "relaxed_in": "r²SCAN", "starting_structure": "a calculated one, made by putting other elements into a structure from the Materials Project or the Crystallography Open Database and relaxing it with the learned potential PET-OMat"}, "ground_state": {"method": "r²SCAN", "program": "dft", "energy_above_hull_meV_per_atom": 14, "magnetic_order": "none"}, "notes_on_the_results": {"notes": ["By Löwdin's projections, Sn's valence shell holds 1.43 s and 2.67 p electrons, of which the p orbital along the axis of Vzz holds 0.82 electrons, and the two across it 0.92 each on average. These counts move charge from anions to cations, so they compare only between sites with like neighbours, and to about 0.03 electron. In our tests an imbalance of under 0.2 electron followed the gradient poorly. In a few test crystals an s electron was worth about +3.6 mm/s of shift, and a p electron −0.4."]}, "run_times": {"this_property": ["r²SCAN single point with electric field gradients, 2 runs (16 atoms): 11 s (200 k-points) and 15 s (7×7×7 k-mesh) on 16 vCPUs (AMD EPYC).", "r²SCAN single point (16 atoms, 200 k-points): 18 s on 16 vCPUs (AMD EPYC).", "Together these used 12 vCPU-minutes."]}}